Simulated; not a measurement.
{"property": "energy of a planar fault", "host": "Cu", "host_structure": "fcc", "fault": "intrinsic stacking fault on (1 1 1)", "condition": "−3% of normal strain", "series": ["The intrinsic stacking fault on (1 1 1) in fcc Cu, by normal strain"], "definition": "The energy is the excess over the perfect crystal, for each unit of the fault's area. The strain lies along the normal, with the plane's lattice held. Every functional's energy is at r²SCAN's constant normal stress, and counts the work done against that, which is most of the strain's effect, so their agreement on it says little.", "method": "r²SCAN, with plane waves and PAW, in a periodic cell of 11 atoms with no vacuum, and one fault in its 22 Å. The stacking defines the structure, so none was searched for. The atoms and the cell relaxed along the normal, keeping the threefold symmetry. The plane waves faded out smoothly about a cutoff of 450 eV, with Gaussian smearing of 0.2 eV, and energies are taken to zero width. It was relaxed on 24×24×3 k-points, and its energy is on 44×44×5. The DFT code's search for lower electronic states ran on each final structure, and included magnetic ones. PBEsol, RPBE and LDA repeated it as single points on r²SCAN's structures, at 360, 360 and 360 eV. The structures were scaled by 0.997 for PBEsol, 1.027 for RPBE and 0.984 for LDA, which brings the pure host to that functional's own volume. There is no spin–orbit coupling, and no vibration or temperature. Neighbours are listed out to 3.08 Å, or to 1.22 times the nearest one's distance if that is more.", "known_errors": "Against measured intrinsic faults in eight fcc metals, three of them from compilations, the median error was 7% (11 mJ/m²) in r²SCAN, 9% in PBEsol and 21% in RPBE. Other stackings weren't checked, nor any hcp metal but Co. Cells half as long again moved 14 faults' energies by 1.2 mJ/m² (0.5%) on average, and at most by 9 (2.5%). A metal's expansion is an estimate, corrected by the finer mesh's stress and a guessed stiffness, and can differ by 0.05 Å from its relaxed structure's. The effect of strain or of carriers hasn't been checked against measurements.", "fault_energy_mJ_per_m2": {"r2SCAN": 61.7, "PBEsol": 58.6, "RPBE": 52.2, "LDA": 62.2}, "agreement": "The methods agree on the sign. They span 10, or 17% of their mean size.", "at_the_fault_r2SCAN": {"energy_for_each_cell_of_the_plane_meV": 21.3, "area_of_that_cell_ang2": 5.54, "on_the_coarser_mesh_mJ_per_m2": 59.3, "expansion_along_the_normal_ang": 0.01, "layers_by_cubic_or_hexagonal_stacking": "ccccchhcccc", "nearest_inequivalent_atoms": [{"element": "Cu", "height_ang": -5.01, "stacking": "cubic", "neighbours_ang": "6 Cu at 2.477, 6 Cu at 2.528", "bader_charge_e": 0.0}, {"element": "Cu", "height_ang": -3.01, "stacking": "cubic", "neighbours_ang": "6 Cu at 2.478, 6 Cu at 2.528", "bader_charge_e": 0.0}, {"element": "Cu", "height_ang": -1.01, "stacking": "hexagonal", "neighbours_ang": "3 Cu at 2.480, 3 Cu at 2.485, 6 Cu at 2.528", "bader_charge_e": 0.0}]}, "perfect_crystal_r2SCAN": {"space_group": "Fm-3m (225)", "unstrained_cell_to_which_the_indices_refer": {"a_ang": 3.576, "b_ang": 3.576, "c_ang": 3.576, "alpha": 90.0, "beta": 90.0, "gamma": 90.0}, "bulk_modulus_at_fixed_shape_and_sites_GPa": 162, "stress_xx_yy_zz_GPa_tension_positive": [-3.5, -3.5, -9.6], "atoms": [{"element": "Cu", "neighbours_ang": "6 Cu at 2.478, 6 Cu at 2.528", "bader_charge_e": 0.0}]}, "structure_r2SCAN": {"space_group": "P-3m1 (164)", "cell_ang": [[2.528, 0.0, 0.0], [1.264, 2.19, 0.0], [0.0, 0.0, 22.039]], "atoms_ang": ["Cu 0.000 0.000 -0.005", "Cu 2.528 1.460 1.997", "Cu 1.264 0.730 4.000", "Cu 0.000 0.000 6.002", "Cu 2.528 1.460 8.004", "Cu 1.264 0.730 10.009", "Cu 2.528 1.460 12.020", "Cu 1.264 0.730 14.025", "Cu 0.000 0.000 16.026", "Cu 2.528 1.460 18.029", "Cu 1.264 0.730 20.031"]}, "run_times": ["r²SCAN relaxation of the perfect crystal, in the DFT code (1 atoms): 12 s on 8 vCPUs (AMD EPYC).", "r²SCAN relaxation of a fault, with single points of it and of the perfect crystal, in the DFT code (11 atoms): 213 s on 16 vCPUs (AMD EPYC).", "PBEsol search for the perfect crystal's volume, in the DFT code (1 atoms): 4 s on 8 vCPUs (AMD EPYC).", "PBEsol single points on r²SCAN's structures, in the DFT code (11 atoms): 70 s on 16 vCPUs (AMD EPYC).", "RPBE search for the perfect crystal's volume, in the DFT code (1 atoms): 6 s on 8 vCPUs (AMD EPYC).", "RPBE single points on r²SCAN's structures, in the DFT code (11 atoms): 82 s on 16 vCPUs (AMD EPYC).", "LDA search for the perfect crystal's volume, in the DFT code (1 atoms): 4 s on 8 vCPUs (AMD EPYC).", "LDA single points on r²SCAN's structures, in the DFT code (11 atoms): 68 s on 16 vCPUs (AMD EPYC)."]}